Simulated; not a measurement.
{"formula": "Cr3B4", "space_group": "Immm", "property": "surface energy and work function", "of": {"face": "(0 1 1)", "termination": "half a plane of Cr, with Cr at 0.55 Å and B at 1.07 Å beneath it as cut"}, "method": {"name": "r²SCAN on a slab", "program": "dft"}, "notes": ["The cut leaves half of one plane on each side, and a face that ends in a whole plane can have very different values.", "The cut breaks 62.4 Cr–B (2.16 to 2.37 Å) and 41.6 Cr–Cr (2.67 to 3.07 Å) bonds per nm², for the two new faces together.", "The slab is bare and stoichiometric. A learned potential (PET-OMat) chose its cut and starting positions, from which r²SCAN relaxed it.", "The remaining notes are on the crystal's structure and ground state.", "r²SCAN puts the magnetic metals Cr, Fe and Co too low in energy beside many of their compounds, so one that has been made can seem unstable, most of all where that element is among its competing phases.", "r²SCAN can give a metal moments that are too large, or that the real one lacks, and can choose the wrong order."], "caution": "Some of these results are doubtful; see the notes after them.", "structure": {"cell": {"a": 2.913, "b": 3.066, "c": 12.849}, "sites": [["Cr", "2a", 0, 0, 0], ["Cr", "4j", 0.5, 0, 0.1853], ["B", "4i", 0, 0, 0.4337], ["B", "4j", 0.5, 0, 0.3592]], "relaxed_in": "r²SCAN", "starting_structure": "a measured one from the Crystallography Open Database", "slab": {"atoms": 56, "thickness_A": 11.9, "surface_cell": {"a": 5.83, "b": 6.75, "gamma": 78.1}}}, "values": {"surface_energy_J_per_m2": null, "work_function_eV": null}, "ground_state": {"method": "r²SCAN", "program": "dft", "energy_above_hull_meV_per_atom": 11, "magnetic_order": "antiferromagnetic"}, "notes_on_the_results": {"notes": ["The slab, or the cell that it's set against, may not have kept the crystal's state of spins and orbitals. So its figures are unreliable, and none is given as a value.", "The remaining notes are on the crystal's structure and ground state.", "In its magnetic order, a distortion strains the crystal by up to 0.5%, which is averaged out in the structure that is given."], "on_the_method": {"known_error": "None applies, since it gives no value."}}, "run_times": {"this_property": ["The learned potential PET-OMat, screening and relaxations of candidate slabs, 4 runs: from 32 s (at most 96 atoms, 1 face) to 1.9 min (at most 96 atoms, 11 faces) on 16 vCPUs, summing to 4.5 min.", "r²SCAN relaxation in a fixed cell, 4 runs (spin-polarised, cell with vacuum): from 8.4 min (28 atoms, 84 k-points, 6 steps) to 36 min (56 atoms, 42 k-points, 5 steps) on 16 vCPUs, summing to 1.8 h.", "r²SCAN single point, 7 runs (spin-polarised): from 3.0 min (28 atoms, 180 k-points, cell with vacuum) to 32 min (56 atoms, 90 k-points, cell with vacuum) on 16 vCPUs, summing to 97 min.", "Together these used 56 vCPU-hours.", "These runs were for 4 cuts of its faces together."]}}